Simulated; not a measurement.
{"title": "A matched pair for the selective deposition of Mo: MoCl₅, with pyridine as the inhibitor, on oxidised Mo and on SiO₂", "precursor": "MoCl₅ [molybdenum pentachloride]", "inhibitor": "pyridine", "series": ["Selective deposition: MoCl₅ [molybdenum pentachloride], after pyridine, on two surfaces. The first is each member in turn, and the second is amorphous SiO₂ with 4.1 OH per nm²", "Selective deposition: MoCl₅ [molybdenum pentachloride], after each inhibitor, on two surfaces. The first is amorphous MoO₃ with 4.1 OH per nm² (a model of molybdenum's native oxide), and the second is amorphous SiO₂ with 4.1 OH per nm²"], "method": "Plane-wave PAW DFT, on periodic slabs. Learned potentials quenched any glass and proposed the poses and paths, and r²SCAN+rVV10 refined the lowest, so it gives the structures, bond lengths and charges. The other functionals' energies are single points on those structures, with hybrids only where the slab has a gap. A lower pose or path may exist, and only a few sorts of first reaction were searched. On a layer those were up to three sorts at what is left of the surface, and one attack on the inhibitor.", "known_errors": "Such calculations failed our test of whether they predict a measured selectivity. A kinetic rule, which we fixed beforehand, turned their energies into a call of growth on one surface, on the other, or with no selectivity. It was right for 22 of 50 published cases (44%), where always saying “no selectivity” is right for 25. Of the 25 selective cases it got 6 and had 3 backwards, and it called 9 of the other 25 selective. Where all the functionals agreed it was right for 19 of 38. On 24 further cases it got 11, as does that same guess. This tests the slabs, the energies and that rule together, and says nothing of any one energy's accuracy. The simpler comparisons of rates that are given here weren't tested themselves, and neither they nor the methods' agreement should be read as a forecast of whether or where a film grows. Each surface is one small, ideal patch, which is taken to stay as it is. A rate is that of the most reactive site that was found, however scarce, so a face with few such sites can seem as reactive as one with many. Steps, grain boundaries, dirt, later reactions, the precursor's decomposition in the gas and the growth of nuclei are left out, so a ratio of first steps' rates isn't a film's selectivity. This method's transition states missed our check against measurements: r²SCAN+rVV10 put 18 of 19, mostly of small molecules on silicon and metals, lower against the gas than experiments do, and was off by 0.38 eV on average (76% of their mean size, or 3.7 decades in a rate at 250 °C), and rev-vdW-DF2 by 0.30 eV (59%). A second check judged r²SCAN+rVV10's mean errors by pass marks that we fixed beforehand. Its measurements are mostly of small molecules, and its desorptions mostly of weakly bound ones, near 200 K. The 55 free-energy barriers to desorption from metals were 22% off, mostly too high, which passes, but is no better than guessing one value for all (rev-vdW-DF2 was 30% off, mostly too low, and misses). Without Au and Ag r²SCAN+rVV10's error is 32%, which would miss. The 31 on bare oxides and graphite were 18% off, which passes (rev-vdW-DF2 was 29% off, and misses). The 20 prefactors of desorption were 1.5 decades off, mostly too high, which only just passes, but is no better than guessing one value for all. The 16 free-energy barriers to a first reaction on metals were 26% off, mostly too low, which misses (rev-vdW-DF2 was 26% off, mostly too low, and misses). The 14 free-energy barriers to a layer's decomposition on metals were 51% off, mostly too high, which misses, and is no better than guessing one value for all (rev-vdW-DF2 was 50% off, and misses). The worst was four times too high, in a perfect layer that left its fragments no free site, and 3 more layers gave no value. The 10 chances that a precursor reacts at a collision were 4.2 decades off, too high in 8, which misses, and is no better than guessing one value for all (rev-vdW-DF2 was 4.0 decades off, too high in 8, and misses). About half of those references are our estimates from the dose that saturates a face, whereas the calculation is for its best site. The 12 chances that H₂ or CH₄ reacts at a collision with a metal were 1.6 decades off, too high in 12, which passes (rev-vdW-DF2 was 1.0 decades off, too high in 10, and passes). The 43 full layers' densities were 27% off, which misses. On metals the outcome was right for 42 of 43 molecules that react on heating, and 18 of 27 that leave whole, which misses. Another 5 of its slowest cases hadn't ended. No rate was checked for a precursor of Mo, Ru or Hf, on a native oxide, or for any precursor on a layer. The SiO₂ slab isn't in its lowest form. The values here count from the slab as it was prepared, unless they say otherwise.", "definitions": "Energies are electronic ones, in eV, with no zero-point term. A binding energy, a top and a reaction energy count from the surface and the molecule apart, and are negative where they lie lower. A reaction's top is its highest saddle, or what stands in for one, and its products may lie higher still. Its barrier is that top above the whole molecule's bound state, as it's given. No barrier was searched between that state and the gas or a path's start, so the desorption barrier is taken as the binding's size. A reaction's values are those of the site where its path was followed, and its product may lie lower at another. A table of the fastest reaction's rates takes each method's own fastest at each temperature. But on a layer each reaction's way in from the gas was followed too, and gives the top where it's the harder step. A star marks what is bound to the surface, and ·H a molecule or ligand that has taken up a hydrogen.", "rates": {"about": "Rates are by transition-state theory, from each named method's energies on r²SCAN+rVV10's structures, with a value for each temperature. The spread is the range of the methods' logarithms. rev-vdW-DF2 and optB88-vdW are close kin, so their agreement shows little. Gases are ideal, with their translation, rigid rotation, symmetry number and spin. Calculated vibrations are r²SCAN+rVV10's harmonic ones, of the whole molecule and of the surface's light atoms that it engages. A small imaginary one counts as real, and any under 50 cm⁻¹ is raised to that. Vibrations from the clean face are r²SCAN+rVV10's harmonic ones for the same sort of state without the inhibitor, so they leave out any entropy that crowding takes. Estimated vibrations come from a rule of ours, which turns a gas's rigid motions into soft vibrations and is fitted to calculated ones, so their prefactors are only typical ones. On 919 calculated states, most of them outside that fit, it misses the free energy's thermal part by 12% on average (about 13-fold in a rate at 280 °C), and by far more with bulky ligands, so it's shifted to match a like calculated state where there is one. Every site is taken to cover 0.2 nm², to match the calculated one, to ignore its neighbours and to trap each molecule that strikes it while it's empty. Desorption follows from that by detailed balance. “At once” marks a constant over kT/h, about 10¹³ s⁻¹, where this theory fails and no spread is given. A reaction's rate is how fast an unreacted site is converted for good, if that were its only reaction. A product can fall back until its by-product leaves, or until a further step uses it up, which is assumed to take a second. Only the time that a site spends unreacted is counted, so a rate can exceed that step's. A reaction with no barrier, whose product lies below the bound molecule, is taken straight from the gas, with no wait as that molecule, so its rate is an upper limit. The rate includes the wait for a molecule, so it can't exceed the collisions, and methods that all reach that limit may still differ on the barrier. Tunnelling, other conformers and a weakly bound molecule's free gliding are left out, so the spread isn't the whole error. These are single steps on an ideal face, and not rates of growth.", "celsius": [250, 400, 550], "pressures_Pa": {"precursor": 10, "inhibitor": 100}}, "surfaces": {"oxidised Mo": {"is": "amorphous MoO₃ with 4.1 OH per nm² (a model of molybdenum's native oxide)", "note": "This is one patch of 1.5 nm² of one glass, whose sites differ from each other and from other patches'. It has a hollow about 5 Å deep. All of its Mo is Mo(VI), where a real native oxide has lower oxides and the metal beneath it, which can take or give electrons.", "slab's_band_edges_from_the_vacuum_eV": {"r²SCAN+rVV10": {"highest_filled": -8.36, "lowest_empty": -6.07}, "HSE06-D3(BJ)": {"highest_filled": -9.15, "lowest_empty": -5.84}}}, "SiO₂": {"is": "amorphous SiO₂ with 4.1 OH per nm²", "note": "This is one patch of 1.5 nm² of one glass, whose sites differ from each other and from other patches'. It has strained small rings, and hollows about 5 Å deep.", "slab's_band_edges_from_the_vacuum_eV": {"r²SCAN+rVV10": {"highest_filled": -8.15, "lowest_empty": -1.93}, "HSE06-D3(BJ)": {"highest_filled": -9.09, "lowest_empty": -1.75}}}}, "precursor_on_the_clean_surfaces": {"oxidised Mo": {"cell": "1.46 nm², 105 atoms before the gas, 1×1 k-points and 540 eV", "doubts": ["Some of these results are doubtful; see the notes after them."], "whole_molecule": {"held_by": "1 bond between its Mo and the face's O and 2 hydrogen bonds between its Cl and the face's H", "shortest_distances_Å": {"its Mo to the face's O": 2.08, "its Cl to the face's H": 2.13}, "its_most_stretched_bond": "Mo–Cl, by 7%", "bader_charge_of_the_bound_molecule_e": 0.04, "binding_energy_eV": {"r²SCAN+rVV10": -1.14, "rev-vdW-DF2": -1.0, "optB88-vdW": -1.2, "HSE06-D3(BJ)": -0.95, "spread": "0.25 eV (22%)"}, "vibrations": "calculated", "desorption": {"log10_prefactor_per_second_at_400_C": 17.2, "log10_rate_constant_per_second": {"r²SCAN+rVV10": [7.4, 9.6, 11.0], "rev-vdW-DF2": [8.7, 10.7, 11.8], "optB88-vdW": [6.8, 9.2, 10.6], "HSE06-D3(BJ)": [9.3, 11.1, 12.2], "spread": [2.5, 1.9, 1.6]}}}, "fastest_reaction_by_r²SCAN+rVV10_at_400_C": {"equation": "O–H* + MoCl₅ → O–MoCl₄* + HCl, with that O pulled off the face", "doubts": ["Some of these results are doubtful; see the notes after them."], "sort": "exchange of its Cl with the face's O–H", "lengths_at_its_top_Å": {"O–H, parting": 2.06, "H–Cl, forming": 1.31, "Mo–O, forming": 1.81}, "reaction_energy_with_the_by_product_in_the_gas_eV": {"r²SCAN+rVV10": -0.78, "rev-vdW-DF2": -0.79, "optB88-vdW": -0.9}, "vibrations": "calculated and estimated", "log10_prefactor_per_second_at_400_C": 13.0, "notes_on_the_results": {"doubts": ["A constrained structure stands in for its transition state, so its rate is rough."]}}, "other_reactions": [{"equation": "MoCl₅ → MoCl₄* + Cl*", "doubts": ["Some of these results are doubtful; see the notes after them."], "r²SCAN+rVV10": {"reaction_energy_eV": -1.24}, "notes_on_the_results": {"doubts": ["Its top is a constrained structure, and no saddle.", "At 400 °C its product mostly falls back.", "Its reaction energy is that of a lower form of the product, to which no way was calculated."]}}], "notes_on_the_results": {"doubts": ["D3's coefficients for Mo switch near these structures, by a step of about 0.18 eV for each such atom, so HSE06-D3(BJ)'s values are less sure."]}}, "SiO₂": {"whole_molecule": {"held_by": "1 bond between its Mo and the face's O and 1 hydrogen bond between its Cl and the face's H", "shortest_distances_Å": {"its Mo to the face's O": 2.28, "its Cl to the face's H": 2.11}, "bader_charge_of_the_bound_molecule_e": -0.04, "binding_energy_eV": {"r²SCAN+rVV10": -1.08, "rev-vdW-DF2": -0.9, "optB88-vdW": -1.18, "HSE06-D3(BJ)": -1.15, "spread": "0.28 eV (26%)"}, "vibrations": "calculated", "desorption": {"log10_prefactor_per_second_at_400_C": 17.6, "log10_rate_constant_per_second": {"r²SCAN+rVV10": [8.3, 10.4, 11.7], "rev-vdW-DF2": [10.0, 11.7, 12.8], "optB88-vdW": [7.4, 9.7, 11.1], "HSE06-D3(BJ)": [7.6, 9.9, 11.3], "spread": [2.6, 2.0]}}}, "fastest_reaction_by_r²SCAN+rVV10_at_400_C": {"equation": "O–H* + MoCl₅ → O–MoCl₄* + HCl", "doubts": ["Some of these results are doubtful; see the notes after them."], "sort": "exchange of its Cl with the face's O–H", "lengths_at_its_top_Å": {"O–H, parting": 1.83, "H–Cl, forming": 1.31, "Mo–O, forming": 1.96}, "reaction_energy_with_the_by_product_in_the_gas_eV": {"r²SCAN+rVV10": -0.2, "rev-vdW-DF2": -0.15, "optB88-vdW": -0.4, "HSE06-D3(BJ)": -0.35, "spread": "0.25 eV (125%)"}, "the_same_with_the_product_settled_to_a_lower_form_which_the_rates_do_not_use_eV": {"r²SCAN+rVV10": -0.67, "rev-vdW-DF2": -0.5, "optB88-vdW": -0.65, "HSE06-D3(BJ)": -0.72, "spread": "0.22 eV (33%)"}, "desorption_barrier_of_the_by_product_eV": {"r²SCAN+rVV10": 0.34, "rev-vdW-DF2": 0.31, "optB88-vdW": 0.4, "HSE06-D3(BJ)": 0.37, "spread": "0.09 eV (26%)"}, "vibrations": "calculated", "log10_prefactor_per_second_at_400_C": 13.3, "notes_on_the_results": {"doubts": ["Another proposed path, which might be lower, came to nothing in DFT."]}}, "other_reactions": [{"equation": "MoCl₅ → MoCl₄* + Cl*", "no_result": "DFT followed it, but its top, its product or its rate was unsound, so its values are left out. As calculated it wasn't clearly faster than those that are given, though it might be."}]}}, "inhibitor_on_the_clean_surfaces": {"oxidised Mo": {"cell": "1.46 nm², 105 atoms before the gas, 1×1 k-points and 540 eV", "doubts": ["Some of these results are doubtful; see the notes after them."], "whole_molecule": {"held_by": "1 bond between its N and the face's Mo", "shortest_distances_Å": {"its N to the face's Mo": 2.28}, "bader_charge_of_the_bound_molecule_e": 0.19, "binding_energy_eV": {"r²SCAN+rVV10": -0.9, "rev-vdW-DF2": -0.87, "optB88-vdW": -0.99, "HSE06-D3(BJ)": -0.96, "ωB97M-V": -0.91, "spread": "0.12 eV (13%)"}, "vibrations": "calculated", "desorption": {"log10_prefactor_per_second_at_400_C": 17.2, "log10_rate_constant_per_second": {"r²SCAN+rVV10": [10.1, 11.7, 12.7], "rev-vdW-DF2": [10.4, 12.0, 12.9], "optB88-vdW": [9.2, 11.0, 12.1], "HSE06-D3(BJ)": [9.6, 11.3, 12.4], "ωB97M-V": [10.0, 11.7, 12.7], "spread": [1.2, 1.0, 0.8]}}}, "fastest_reaction_by_r²SCAN+rVV10_at_400_C": {"equation": "pyridine → C₅H₅N(H)*, with what it took from the face in brackets", "doubts": ["Some of these results are doubtful; see the notes after them."], "sort": "a reaction in which the face's O–H bond parts", "bader_charge_of_the_gas's_atoms_at_its_end_e": 0.4, "reaction_energy_eV": {"r²SCAN+rVV10": -1.74, "rev-vdW-DF2": -1.64, "optB88-vdW": -1.87, "HSE06-D3(BJ)": -1.76, "ωB97M-V": -1.75, "spread": "0.23 eV (13%)"}, "vibrations": "calculated", "notes_on_the_results": {"doubts": ["No barrier was found on the path to its product. By r²SCAN+rVV10 at 400 °C its product mostly falls back, so its rate rests on the assumed further step, and would be higher if that is quicker."]}}, "other_reactions": [{"equation": "pyridine → C₅H₄N* + H*, by C–H scission", "r²SCAN+rVV10": {"reaction_energy_eV": -1.05}, "notes_on_the_results": {"doubts": ["No path was found."]}}], "notes_on_the_results": {"doubts": ["D3's coefficients for Mo switch near these structures, by a step of about 0.18 eV for each such atom, so HSE06-D3(BJ)'s values are less sure."]}}, "SiO₂": {"whole_molecule": {"held_by": "1 hydrogen bond between its N and the face's H", "shortest_distances_Å": {"its N to the face's H": 1.55}, "bader_charge_of_the_bound_molecule_e": 0.1, "binding_energy_eV": {"r²SCAN+rVV10": -1.17, "rev-vdW-DF2": -1.15, "optB88-vdW": -1.32, "HSE06-D3(BJ)": -1.28, "ωB97M-V": -1.12, "spread": "0.20 eV (17%)"}, "vibrations": "calculated", "desorption": {"log10_prefactor_per_second_at_400_C": 16.5, "log10_rate_constant_per_second": {"r²SCAN+rVV10": [6.3, 8.6, 10.0], "rev-vdW-DF2": [6.5, 8.8, 10.2], "optB88-vdW": [4.9, 7.5, 9.1], "HSE06-D3(BJ)": [5.3, 7.8, 9.4], "ωB97M-V": [6.7, 9.0, 10.3], "spread": [1.8, 1.5, 1.2]}}}, "reactions": "None was found, of the sorts that are searched."}}, "inhibitor_layers": {"oxidised Mo": {"form": "a layer of C₅H₄N and H from pyridine, held by C–O bonds (pyridine → C₅H₄N* + H*)", "doubts": ["Some of these results are doubtful; see the notes after them."], "molecules_in_the_cell": 3, "molecules_per_nm2": 2.0, "height_Å": 2.1, "bonds_to_the_face": {"C–O": {"for_each_molecule": 1.0, "mean_Å": 1.28}}, "hydrogen_bonds": {"its N–H to the face's O": {"for_each_molecule": 1.0, "mean_Å": 1.73}}, "share_of_the_face_hidden_from_above": 0.52, "widest_opening_from_above_Å": 6.6, "widest_opening_with_one_missing_Å": 7.9, "face's_protons_left_in_the_cell": {"O–H": 6}, "energy_of_adding_the_first_eV": {"r²SCAN+rVV10": -1.86, "rev-vdW-DF2": -1.65, "optB88-vdW": -1.77, "HSE06-D3(BJ)": -2.21, "spread": "0.56 eV (30%)"}, "notes_on_the_results": {"doubts": ["No path was found to this form, so the layer may not form.", "The layer that we call full hides 52% of the face, not counting the face's own groups, and has an opening 6.6 Å wide. One more molecule can be added, and only our criterion on its energy stops the layer there.", "A proton moved as the first molecule relaxed, so that its energy is that of C₅H₅N, and not quite its equation's.", "The relaxation of the cell with 3 molecules stopped with a force of 0.23 eV/Å.", "The program warned of the cell with 3 molecules (changed order).", "The program warned of the cell with 4 molecules (changed order, unconfirmed state).", "The program warned of the layer with a hole (changed order).", "D3's coefficients for Mo switch near these structures, by a step of about 0.18 eV for each such atom, so HSE06-D3(BJ)'s values are less sure."]}}, "SiO₂": {"form": "a layer of whole pyridine molecules (pyridine → pyridine*)", "doubts": ["Some of these results are doubtful; see the notes after them."], "molecules_in_the_cell": 3, "molecules_per_nm2": 2.1, "height_Å": 2.8, "hydrogen_bonds": {"the face's O–H to its N": {"for_each_molecule": 1.0, "mean_Å": 1.63}}, "share_of_the_face_hidden_from_above": 0.55, "widest_opening_from_above_Å": 5.6, "widest_opening_with_one_missing_Å": 5.7, "face's_protons_left_in_the_cell": {"O–H": 6}, "energy_of_adding_the_first_eV": {"r²SCAN+rVV10": -1.17, "rev-vdW-DF2": -1.15, "optB88-vdW": -1.32, "HSE06-D3(BJ)": -1.28, "ωB97M-V": -1.12, "spread": "0.20 eV (17%)"}, "notes_on_the_results": {"doubts": ["By r²SCAN+rVV10 this form wouldn't be taken up in 100 s at 100 Pa and then stay for a second, between 100 and 300 °C, so the layer may not form.", "The layer that we call full hides 55% of the face, not counting the face's own groups, and has an opening 5.6 Å wide. One more molecule can be added, and only our criterion on its energy stops the layer there."]}}}, "precursor_on_a_full_layer": {"oxidised Mo": {"note": "These take the layer as given, though r²SCAN+rVV10 doesn't show it to stay at 250 or 400 or 550 °C.", "cell": "1.46 nm², with 138 atoms in the slab and its layer, 1×1 k-points and a cutoff of 540 eV", "doubts": ["Some of these results are doubtful; see the notes after them."], "whole_molecule": {"held_by": "bonding of its Mo to the face's O and hydrogen bonding of its Cl to the face's H", "shortest_distances_Å": {"its Cl to the face's H": 2.11, "its Mo to the face's O": 2.0}, "height_of_its_Mo_above_the_undisturbed_layer's_highest_heavy_atom_Å": -1.2, "bader_charge_of_the_bound_molecule_e": -0.59, "binding_energy_eV": {"r²SCAN+rVV10": -2.05, "rev-vdW-DF2": -1.9, "optB88-vdW": -2.17, "HSE06-D3(BJ)": -1.82, "spread": "0.35 eV (17%)"}, "vibrations": "estimated", "desorption": {"log10_prefactor_per_second_at_400_C": 16.9, "log10_rate_constant_per_second": {"r²SCAN+rVV10": [-1.5, 2.6, 5.2], "rev-vdW-DF2": [0.0, 3.8, 6.1], "optB88-vdW": [-2.6, 1.8, 4.5], "HSE06-D3(BJ)": [0.7, 4.3, 6.6], "spread": [3.3, 2.5, 2.1]}}}, "notes_on_the_results": {"doubts": ["Other bonds changed too, or an inhibitor was pushed up, and the energies include that.", "D3's coefficients for Mo switch near these structures, by a step of about 0.18 eV for each such atom, so HSE06-D3(BJ)'s values are less sure."]}}, "SiO₂": "It wasn't calculated, since this layer isn't shown to stay at any of these temperatures, by any of the methods."}, "precursor_on_a_layer_with_one_molecule_missing": {"oxidised Mo": {"note": "These take the layer as given, though r²SCAN+rVV10 doesn't show it to stay at 250 or 400 or 550 °C.", "cell": "1.46 nm², with 127 atoms in the slab and its layer, 1×1 k-points and a cutoff of 540 eV", "doubts": ["Some of these results are doubtful; see the notes after them."], "whole_molecule": {"held_by": "bonding of its Mo to the face's O and hydrogen bonding of its Cl to the face's H", "shortest_distances_Å": {"its Cl to the face's H": 2.11, "its Mo to the face's O": 1.93}, "height_of_its_Mo_above_the_undisturbed_layer's_highest_heavy_atom_Å": -0.5, "bader_charge_of_the_bound_molecule_e": -0.62, "binding_energy_eV": {"r²SCAN+rVV10": -2.01, "rev-vdW-DF2": -1.69, "optB88-vdW": -1.96, "HSE06-D3(BJ)": -1.92, "spread": "0.32 eV (16%)"}, "vibrations": "estimated", "desorption": {"log10_prefactor_per_second_at_400_C": 17.8, "log10_rate_constant_per_second": {"r²SCAN+rVV10": [-0.1, 3.9, 6.4], "rev-vdW-DF2": [2.9, 6.3, 8.4], "optB88-vdW": [0.3, 4.3, 6.7], "HSE06-D3(BJ)": [0.7, 4.6, 7.0], "spread": [3.0, 2.4, 2.0]}}}, "notes_on_the_results": {"doubts": ["D3's coefficients for Mo switch near these structures, by a step of about 0.18 eV for each such atom, so HSE06-D3(BJ)'s values are less sure."]}}, "SiO₂": "It wasn't calculated, since this layer isn't shown to stay at any of these temperatures, by any of the methods."}, "comparison": {"about": "These are calculated steps on ideal slabs, and no forecast of whether or where a film grows, even where the methods agree. A rule that we built on such steps called 22 of 50 published cases of selective deposition rightly (44%), where always saying “no selectivity” gets 25. What follows comes from the same states as the rates above. The precursor's uptake is how often an empty site gains it for at least a second. Where the bound molecule stays that long, every collision is assumed to count, less any that a calculated saddle before that state turns back. Otherwise it's the collisions times the chance of its likeliest reaction that leaves its central atom there. It has a range where a product can fall back or carry that atom off, or where the whole molecule, if it ignored its neighbours, would fill most sites but leaves within a second, as the further step that uses that state up takes a second or no time. Where r²SCAN+rVV10 has a by-product leave within that second, its calculated exit is the further step, and gives no range. By our own criterion the inhibitor stays where a lone molecule takes the layer's form within 100 s at 100 Pa, and then can't return to the gas within a second. A form that loses an H to a metal, or an acidic one to a bare metallic nitride's N or a metal's adsorbed O (whose hop to the metal is assumed), stays instead unless it's over 0.2 eV uphill in free energy, with that H adsorbed or gone as H₂ at 0.1 Pa, and always where we lack the H's energy. The layer is then taken to be complete, unless heat removes one of its molecules, or takes one over the top of a scission on a metal (other than a β hydrogen's), within a second, which may only thin it, and the precursor then has no rate. Nor has it where a form that wouldn't last crosses such a top, or loses one of two fragments other than H, sooner than it returns to the gas. Otherwise, where no form stays the surface is taken to be clean, though a few molecules may still break there, and where only another form does, whose layer wasn't calculated, the precursor has no rate. A layer is full by our own cut-off on what a further molecule gains, and a missing molecule's site is as it was before the inhibitor came. Further bonds, cross-links and reactions of a molecule's leftover ligands are left out, and only a few sorts of loss were searched. A form that has given off a by-product is assumed not to return, though on a hydroxylated oxide it might, by taking a neighbouring OH's proton.", "the_inhibitor's_fate": {"oxidised Mo": {"note": "These leave out its decomposition, which has no calculated rate."}, "SiO₂": {"r²SCAN+rVV10": ["doesn't stay", "doesn't stay", "doesn't stay"], "rev-vdW-DF2": ["doesn't stay", "doesn't stay", "doesn't stay"], "optB88-vdW": ["doesn't stay", "doesn't stay", "doesn't stay"], "HSE06-D3(BJ)": ["doesn't stay", "doesn't stay", "doesn't stay"], "ωB97M-V": ["doesn't stay", "doesn't stay", "doesn't stay"]}}, "log10_of_the_precursor's_uptake_on_oxidised Mo_over_that_on_SiO₂": {"without the inhibitor": {"r²SCAN+rVV10": ["-1.7 to 1.0", "-1.3 to 1.5", "-1.0 to 1.5"], "rev-vdW-DF2": ["-1.5 to 1.9", "-1.1 to 2.2", "-0.9 to 2.0"], "optB88-vdW": ["-1.3 to 0.0", "-1.6 to 0.4", "-1.4 to 0.7"], "HSE06-D3(BJ)": ["-4.1 to -1.7", "-3.3 to -1.5", "-2.7 to -1.2"], "spread": [3.6, 3.7, 3.2]}}, "at_400_C": {"the inhibitor": "By r²SCAN+rVV10, on oxidised Mo the inhibitor has no known fate, and on SiO₂ it doesn't stay.", "without the inhibitor": "By r²SCAN+rVV10, on oxidised Mo the precursor is taken up by reacting (O–H* + MoCl₅ → O–MoCl₄* + HCl, with that O pulled off the face), at very roughly 10^1 s⁻¹, or at very roughly 10^4 s⁻¹ if the product of another path (MoCl₅ → MoCl₄* + Cl*), which can fall back, is used up at once. On oxidised Mo the top is no saddle, so the rate is rough. On SiO₂ the precursor is taken up by reacting (O–H* + MoCl₅ → O–MoCl₄* + HCl), at about 10^2 s⁻¹. On SiO₂ that reaction may have an easier way than the one that is given, so the rate may be too low. Its calculated uptake is left undecided between the two by r²SCAN+rVV10, rev-vdW-DF2 and optB88-vdW, but at least tenfold faster on SiO₂ by HSE06-D3(BJ). It's over 1 s⁻¹ on both by r²SCAN+rVV10, rev-vdW-DF2 and optB88-vdW."}}, "run_times": {"about": "Measured hours of all the calculations that this pair draws on, most of which other records share. A card is a GPU.", "programs": ["dft", "dft", "PET-MAD-S 1.6.0", "dft-python", "simple-dftd3 1.7"], "r²SCAN+rVV10": {"core_hours": 1280.39}, "rev-vdW-DF2": {"core_hours": 65.48}, "optB88-vdW": {"core_hours": 57.27}, "HSE06-D3(BJ)": {"core_hours": 231.58, "card_hours": 0.1}, "ωB97M-V": {"core_hours": 40.84, "card_hours": 0.07}, "searches, and other runs": {"core_hours": 247.99, "card_hours": 0.23}}}